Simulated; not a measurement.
{"formula": "Mg7InBi6", "space_group": "R3", "property": "electric field gradients and quadrupole couplings", "method": {"name": "r²SCAN+rVV10", "program": "dft", "known_error": "In our tests on 74 crystals, 83 quadrupole couplings of various elements lay typically 10% from the measured ones, and within 25% four times in five, though small ones can be far off."}, "notes": ["The gradients are for atoms at rest. Vzz is the tensor's principal value of largest size. A coupling is the size of eQVzz/h, for the isotope's tabulated quadrupole moment Q (Stone, IAEA, INDC(NDS)-0833, 2021, and for Bi arXiv:2503.19488). A site's number counts its element's sites in the structure's order. The gradients are calculated with harder PAW data than usual, which can change the gradients at elements other than Bi by about a tenth.", "Spin–orbit coupling is left out, which can move the gradients at and beside In and Bi. In our tests it moved some heavy elements' by next to nothing, and Bi's in Bi₂Se₃ by over half."], "caution": "Some of these results are doubtful; see the notes after them.", "structure": {"cell": {"a": 8.128, "c": 22.057}, "sites": [["Mg", "3a", 0, 0, 0], ["Mg", "9b", 0.005, 0.324, 0.7853], ["Mg", "9b", -0.0083, 0.6451, 0.8729], ["In", "3a", 0, 0, 0.3264], ["Bi", "9b", 0.0084, 0.3208, 0.921], ["Bi", "9b", 0.0135, 0.6748, 0.0707]], "relaxed_in": "r²SCAN+rVV10", "starting_structure": "a calculated one from the Alexandria database"}, "values": {"sites": {"Mg1": {"Vzz_1e21_V_per_m2": 0.25, "asymmetry": 0.0, "isotope": "25Mg", "quadrupole_coupling_size_MHz": 1.22, "highest_NQR_line_MHz": 0.367}, "Mg2": {"Vzz_1e21_V_per_m2": -0.35, "asymmetry": 0.73, "isotope": "25Mg", "quadrupole_coupling_size_MHz": 1.71, "highest_NQR_line_MHz": 0.472}, "Mg3": {"Vzz_1e21_V_per_m2": -0.49, "asymmetry": 0.54, "isotope": "25Mg", "quadrupole_coupling_size_MHz": 2.33, "highest_NQR_line_MHz": 0.666}, "In": {"Vzz_1e21_V_per_m2": 1.46, "asymmetry": 0.0, "isotope": "115In", "quadrupole_coupling_size_MHz": 27.2, "highest_NQR_line_MHz": 4.53}, "Bi1": {"Vzz_1e21_V_per_m2": 23.7, "asymmetry": 0.59, "Vzz_axis": "at 81° to its shortest bond (to Mg)", "isotope": "209Bi", "quadrupole_coupling_size_MHz": 242, "highest_NQR_line_MHz": 39.2}, "Bi2": {"Vzz_1e21_V_per_m2": 24.6, "asymmetry": 0.69, "Vzz_axis": "at 37° to its shortest bond (to Mg)", "isotope": "209Bi", "quadrupole_coupling_size_MHz": 251, "highest_NQR_line_MHz": 40.2}}}, "ground_state": {"method": "r²SCAN+rVV10", "program": "dft", "energy_above_hull_meV_per_atom": 102, "magnetic_order": "none"}, "notes_on_the_results": {"notes": ["By Löwdin's projections, Bi1's p orbital along the axis of Vzz holds 1.36 electrons, and the two across it 1.55 each on average; Bi2's p orbital along the axis of Vzz holds 1.36 electrons, and the two across it 1.55 each on average. These counts move charge from anions to cations, so they compare only between sites with like neighbours, and to about 0.03 electron. In our tests an imbalance of under 0.2 electron followed the gradient poorly.", "At Mg1, Mg2, Mg3 and In, a coarser mesh of k-points may change the gradient by up to a quarter, or by 0.04 × 10²¹ V/m² where it is small.", "The remaining notes are on the crystal's structure and ground state.", "Spin–orbit coupling takes the ground state's density of states at the Fermi level from 0.34 to 0.19 per eV per atom."]}, "run_times": {"this_property": ["r²SCAN+rVV10 single point with electric field gradients, 2 runs (14 atoms, 800 eV cutoff): 56 s (6×6×6 k-mesh) and 89 s (448 k-points) on 16 vCPUs (Intel Xeon).", "r²SCAN+rVV10 single point (14 atoms, 6×6×6 k-mesh): 16 s on 16 vCPUs (AMD EPYC).", "Together these used 43 vCPU-minutes."]}}